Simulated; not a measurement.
{"formula": "C10H14GeN6O4", "space_group": "C2/c", "property": "electric field gradients and quadrupole couplings", "method": {"name": "r²SCAN+rVV10", "program": "dft", "known_error": "In our tests on 74 crystals, 83 quadrupole couplings of various elements lay typically 10% from the measured ones, and within 25% four times in five, though small ones can be far off."}, "notes": ["The gradients are for atoms at rest. Vzz is the tensor's principal value of largest size. A coupling is the size of eQVzz/h, for the isotope's tabulated quadrupole moment Q (Stone, IAEA, INDC(NDS)-0833, 2021). A site's number counts its element's sites in the structure's order.", "Our tests had no ²H, and no ¹⁴N in a molecule. Where water or a CH₃, NH₃ or NH₄ group turns, a measured coupling is an average, and can be far smaller.", "The remaining notes are on the crystal's structure and ground state.", "r²SCAN makes azides too stable beside N₂. So an azide can seem stable though the real one would release energy by giving off N₂.", "In a crystal of molecules, the gap in r²SCAN+rVV10 was typically 35 to 45% narrower than by G₀W₀ in our tests."], "caution": "Some of these results are doubtful; see the notes after them.", "structure": {"cell": {"a": 9.277, "b": 12.392, "c": 12.044, "beta": 92.37}, "sites": [["Ge", "4e", 0, 0.2248, 0.25], ["C", "8f", 0.0916, 0.3398, 0.6048], ["C", "8f", 0.1599, 0.0485, 0.1631], ["C", "8f", 0.1616, 0.0435, 0.5841], ["C", "8f", 0.2203, 0.3524, 0.6815], ["C", "8f", 0.2297, 0.4382, 0.7559], ["O", "8f", 0.0515, 0.1127, 0.1496], ["O", "8f", 0.1838, 0.2227, 0.3258], ["N", "8f", 0.0592, 0.3344, 0.147], ["N", "8f", 0.1839, 0.3311, 0.1216], ["N", "8f", 0.1991, 0.1668, 0.9043], ["H", "8f", 0.0141, 0.2857, 0.6425], ["H", "8f", 0.0378, 0.4168, 0.5891], ["H", "8f", 0.0616, 0.0896, 0.5898], ["H", "8f", 0.1208, 0.3027, 0.5269], ["H", "8f", 0.1433, 0.4969, 0.7527], ["H", "8f", 0.1614, 0.0122, 0.4992], ["H", "8f", 0.254, 0.0959, 0.6002]], "relaxed_in": "r²SCAN+rVV10", "starting_structure": "a measured one from the Crystallography Open Database"}, "values": {"sites": {"Ge": {"Vzz_1e21_V_per_m2": 3.97, "asymmetry": 0.5, "isotope": "73Ge", "quadrupole_coupling_size_MHz": 18.8, "highest_NQR_line_MHz": 3.07}, "C1": {"Vzz_1e21_V_per_m2": 0.9, "asymmetry": 0.6}, "C2": {"Vzz_1e21_V_per_m2": 4.66, "asymmetry": 0.86}, "C3": {"Vzz_1e21_V_per_m2": 0.94, "asymmetry": 0.58}, "C4": {"Vzz_1e21_V_per_m2": 4.5, "asymmetry": 0.93}, "C5": {"Vzz_1e21_V_per_m2": 0.45, "asymmetry": 0.84}, "O1": {"Vzz_1e21_V_per_m2": 11.6, "asymmetry": 0.6, "isotope": "17O", "quadrupole_coupling_size_MHz": 7.19, "highest_NQR_line_MHz": 2.03}, "O2": {"Vzz_1e21_V_per_m2": 11.8, "asymmetry": 0.51, "isotope": "17O", "quadrupole_coupling_size_MHz": 7.33, "highest_NQR_line_MHz": 2.1}, "N1": {"Vzz_1e21_V_per_m2": 7.8, "asymmetry": 0.39, "Vzz_axis": "towards a neighbouring N", "isotope": "14N", "quadrupole_coupling_size_MHz": 3.85, "highest_NQR_line_MHz": 3.27}, "N2": {"Vzz_1e21_V_per_m2": -1.1, "asymmetry": 0.74, "Vzz_axis": "at 18° to its shortest bond (to N)", "isotope": "14N", "quadrupole_coupling_size_MHz": 0.545, "highest_NQR_line_MHz": 0.51}, "N3": {"Vzz_1e21_V_per_m2": -2.61, "asymmetry": 0.99, "isotope": "14N", "quadrupole_coupling_size_MHz": 1.29, "highest_NQR_line_MHz": 1.29}, "H1": {"Vzz_1e21_V_per_m2": 2.74, "asymmetry": 0.02, "isotope": "2H", "quadrupole_coupling_size_MHz": 0.189, "highest_NQR_line_MHz": 0.143}, "H2": {"Vzz_1e21_V_per_m2": 2.81, "asymmetry": 0.04, "isotope": "2H", "quadrupole_coupling_size_MHz": 0.194, "highest_NQR_line_MHz": 0.147}, "H3": {"Vzz_1e21_V_per_m2": 2.73, "asymmetry": 0.04, "isotope": "2H", "quadrupole_coupling_size_MHz": 0.188, "highest_NQR_line_MHz": 0.143}, "H4": {"Vzz_1e21_V_per_m2": 2.77, "asymmetry": 0.02, "isotope": "2H", "quadrupole_coupling_size_MHz": 0.191, "highest_NQR_line_MHz": 0.145}, "H5": {"Vzz_1e21_V_per_m2": 2.85, "asymmetry": 0.12, "isotope": "2H", "quadrupole_coupling_size_MHz": 0.197, "highest_NQR_line_MHz": 0.154}, "H6": {"Vzz_1e21_V_per_m2": 2.75, "asymmetry": 0.03, "isotope": "2H", "quadrupole_coupling_size_MHz": 0.19, "highest_NQR_line_MHz": 0.144}, "H7": {"Vzz_1e21_V_per_m2": 2.79, "asymmetry": 0.05, "isotope": "2H", "quadrupole_coupling_size_MHz": 0.193, "highest_NQR_line_MHz": 0.147}}}, "ground_state": {"method": "r²SCAN+rVV10", "program": "dft", "energy_above_hull_meV_per_atom": 299, "magnetic_order": "none"}, "notes_on_the_results": {"notes": ["By Löwdin's projections, N1's p orbital along the axis of Vzz holds 1.10 electrons, and the two across it 1.44 each on average; N2's p orbital along the axis of Vzz holds 1.12 electrons, and the two across it 1.19 each on average; N3's p orbital along the axis of Vzz holds 1.26 electrons, and the two across it 1.18 each on average. These counts move charge from anions to cations, so they compare only between sites with like neighbours, and to about 0.03 electron. In our tests such counts followed large changes of a gradient, but not always those of about 10%.", "Where the asymmetry is near 1, Vzz's sign and axis say little."]}, "run_times": {"this_property": ["r²SCAN+rVV10 single point with electric field gradients (70 atoms, 63 k-points): 34 s on 16 vCPUs (Intel Xeon).", "r²SCAN+rVV10 single point (70 atoms, 63 k-points): 70 s on 16 vCPUs (Intel Xeon).", "Together these used 28 vCPU-minutes."]}}